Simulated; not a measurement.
{"series": "Permittivity and gap: rock-salt SrO with 1 M for Sr in 16 formula units, stress-free", "what_changes": "M", "about": "These values are gathered from the members' own records, and the series may have further members that aren't given here. A pair of members is compared in the methods that have both. The methods disagree on it if two put it in opposite orders, each by more than any stated margin, and it's otherwise too close to tell if one is within that margin. Signs are counted likewise. A percentage is null where the mean size is within the margin. Agreement between methods doesn't show that they're right.", "quantities": [{"quantity": "1000 over the mean static permittivity", "methods_and_checks": ["DFT in VASP at 0 K, in small ordered cells, from structures that the learned potential PET-MAD proposed. Each functional has its own relaxations. Of the checks against measurements that bear on such cells, r²SCAN+rVV10 passed 2 and missed 1, as the members' records say. It missed the check of changes with doping and alloying. A doped cell is one arrangement in one shape of cell, either of which can decide the sign of a change."], "members": [{"member": "Ba", "r²SCAN+rVV10": 53.9, "PBEsol": 46.1, "LDA": 48.9}, {"member": "Be", "note": "By formal charges, its ions' shifts give a polarisation in µC/cm² of 13.3 in r²SCAN+rVV10, 13.4 in PBEsol and 13.7 in the LDA.", "r²SCAN+rVV10": 64.5, "PBEsol": 56.9, "LDA": 60.7}, {"member": "Mg", "note": "By formal charges, its ions' shifts give a polarisation in µC/cm² of 6.5 in r²SCAN+rVV10, 6.6 in PBEsol and 6.3 in the LDA.", "r²SCAN+rVV10": 60.9, "PBEsol": 54.1, "LDA": 55.9}], "agreement": {"margin": 0.6, "all methods": {"on_each_member's_sign": {"agree": 3, "disagree": 0}, "on_each_pair's_order": {"agree": 3, "disagree": 0}}, "PBEsol against r²SCAN+rVV10": {"on_each_member's_sign": {"agree": 3, "disagree": 0}, "on_each_pair's_order": {"agree": 3, "disagree": 0}, "mean_difference": -7.4, "mean_absolute_difference_as_percent_of_the_mean_size": 12.4, "mean_absolute_difference_in_changes_between_members_as_percent_of_their_mean_size": 9.4}, "LDA against r²SCAN+rVV10": {"on_each_member's_sign": {"agree": 3, "disagree": 0}, "on_each_pair's_order": {"agree": 3, "disagree": 0}, "mean_difference": -4.6, "mean_absolute_difference_as_percent_of_the_mean_size": 7.7, "mean_absolute_difference_in_changes_between_members_as_percent_of_their_mean_size": 11.3}}}, {"quantity": "the permittivity between fields of ±1 MV/cm along the most polarisable axis", "methods_and_checks": ["DFT in VASP at 0 K, in small ordered cells, from structures that the learned potential PET-MAD proposed. Each functional has its own relaxations. For such cells it has no check against measurements. A doped cell is one arrangement in one shape of cell, either of which can decide the sign of a change."], "members": [{"member": "Ba", "r²SCAN+rVV10": 18.5, "PBEsol": 21.6, "LDA": 20.5}, {"member": "Be", "r²SCAN+rVV10": 15.5, "PBEsol": 17.6, "LDA": 16.5}, {"member": "Mg", "r²SCAN+rVV10": 16.4, "PBEsol": 18.5, "LDA": 17.9}], "agreement": {"margin": 0.6, "all methods": {"on_each_member's_sign": {"agree": 3, "disagree": 0}, "on_each_pair's_order": {"agree": 3, "disagree": 0}}, "PBEsol against r²SCAN+rVV10": {"on_each_member's_sign": {"agree": 3, "disagree": 0}, "on_each_pair's_order": {"agree": 3, "disagree": 0}, "mean_difference": 2.43, "mean_absolute_difference_as_percent_of_the_mean_size": 14.5, "mean_absolute_difference_in_changes_between_members_as_percent_of_their_mean_size": 33.3}, "LDA against r²SCAN+rVV10": {"on_each_member's_sign": {"agree": 3, "disagree": 0}, "on_each_pair's_order": {"agree": 3, "disagree": 0}, "mean_difference": 1.5, "mean_absolute_difference_as_percent_of_the_mean_size": 8.9, "mean_absolute_difference_in_changes_between_members_as_percent_of_their_mean_size": 33.3}}}, {"quantity": "the gap, in eV", "methods_and_checks": ["DFT in VASP at 0 K, in small ordered cells, from structures that the learned potential PET-MAD proposed. Each functional has its own relaxations, but for the hybrids and any G₀W₀, which are on the r²SCAN+rVV10 structures. Of the checks against measurements that bear on such cells, HSE06 passed 1 and missed none, as the members' records say. A doped cell is one arrangement in one shape of cell, either of which can decide the sign of a change."], "members": [{"member": "Ba", "r²SCAN+rVV10": 3.48, "PBEsol": 2.94, "LDA": 2.8, "HSE06": 4.57, "dielectric-dependent hybrid": 5.36}, {"member": "Be", "r²SCAN+rVV10": 3.87, "PBEsol": 3.33, "LDA": 3.24, "HSE06": 4.95, "dielectric-dependent hybrid": 5.81}, {"member": "Mg", "r²SCAN+rVV10": 3.87, "PBEsol": 3.32, "LDA": 3.24, "HSE06": 4.94, "dielectric-dependent hybrid": 5.75}], "agreement": {"margin": 0.02, "all methods": {"on_each_member's_sign": {"agree": 3, "disagree": 0}, "on_each_pair's_order": {"agree": 2, "disagree": 0, "too_close_to_tell": 1}}, "PBEsol against r²SCAN+rVV10": {"on_each_member's_sign": {"agree": 3, "disagree": 0}, "on_each_pair's_order": {"agree": 2, "disagree": 0, "too_close_to_tell": 1}, "mean_difference": -0.543, "mean_absolute_difference_as_percent_of_the_mean_size": 14.5, "mean_absolute_difference_in_changes_between_members_as_percent_of_their_mean_size": 2.6}, "LDA against r²SCAN+rVV10": {"on_each_member's_sign": {"agree": 3, "disagree": 0}, "on_each_pair's_order": {"agree": 2, "disagree": 0, "too_close_to_tell": 1}, "mean_difference": -0.647, "mean_absolute_difference_as_percent_of_the_mean_size": 17.3, "mean_absolute_difference_in_changes_between_members_as_percent_of_their_mean_size": 12.8}, "HSE06 against r²SCAN+rVV10": {"on_each_member's_sign": {"agree": 3, "disagree": 0}, "on_each_pair's_order": {"agree": 2, "disagree": 0, "too_close_to_tell": 1}, "mean_difference": 1.08, "mean_absolute_difference_as_percent_of_the_mean_size": 28.9, "mean_absolute_difference_in_changes_between_members_as_percent_of_their_mean_size": 5.1}, "dielectric-dependent hybrid against r²SCAN+rVV10": {"on_each_member's_sign": {"agree": 3, "disagree": 0}, "on_each_pair's_order": {"agree": 2, "disagree": 0, "too_close_to_tell": 1}, "mean_difference": 1.9, "mean_absolute_difference_as_percent_of_the_mean_size": 50.8, "mean_absolute_difference_in_changes_between_members_as_percent_of_their_mean_size": 15.4}}}]}